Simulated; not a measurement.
{"series": "Capture at the levels of Pd_Si–H_i in silicon", "what_changes": "the charge", "about": "These values are gathered from the members' own records, and the series may have further members that aren't given here. A pair of members is compared in the methods that have both. The methods disagree on it if two put it in opposite orders, each by more than any stated margin, and it's otherwise too close to tell if one is within that margin. Signs are counted likewise. A percentage is null where the mean size is within the margin. Agreement between methods doesn't show that they're right.", "quantities": [{"quantity": "the level above the valence band, in eV", "methods_and_checks": ["DFT, in supercells of 120 to 224 sites, with the screened hybrid HSE06, r²SCAN with 1/ε∞ of exact exchange (DD-r²SCAN), the middle-range hybrid HISS and plain r²SCAN. Each has its own band edges and its own curves, along the line between the two charges' minima. A small v is a vacancy. HSE06's levels passed their lab check, missing 55 measured ones, mostly in Si, Ge and GaN, by 0.13 eV on average (10% of the gap), while HISS's and r²SCAN's failed it. HSE06's differences within a host missed by 0.14 eV, nearly their own mean size, its only three in oxides were about 0.4 eV too shallow, and no gate oxide or silicon nitride was checked."], "members": [{"member": "(+1/0)", "note": "Its own record has further notes.", "HSE06": 0.44, "DD-r²SCAN": 0.41, "HISS": 0.57, "r²SCAN": 0.27}, {"member": "(0/-1)", "note": "Its own record has further notes.", "HSE06": 0.81, "DD-r²SCAN": 0.8, "HISS": 1.04, "r²SCAN": 0.61}], "agreement": {"margin": 0.03, "all methods": {"on_each_member's_sign": {"agree": 2, "disagree": 0}, "on_each_pair's_order": {"disagree": 0}}, "DD-r²SCAN against HSE06": {"on_each_member's_sign": {"agree": 2, "disagree": 0}, "on_each_pair's_order": {"disagree": 0}, "mean_difference": -0.02, "mean_absolute_difference_as_percent_of_the_mean_size": 3.2, "mean_absolute_difference_in_changes_between_members_as_percent_of_their_mean_size": 5.4}, "HISS against HSE06": {"on_each_member's_sign": {"agree": 2, "disagree": 0}, "on_each_pair's_order": {"disagree": 0}, "mean_difference": 0.18, "mean_absolute_difference_as_percent_of_the_mean_size": 28.8, "mean_absolute_difference_in_changes_between_members_as_percent_of_their_mean_size": 27.0}, "r²SCAN against HSE06": {"on_each_member's_sign": {"agree": 2, "disagree": 0}, "on_each_pair's_order": {"disagree": 0}, "mean_difference": -0.185, "mean_absolute_difference_as_percent_of_the_mean_size": 29.6, "mean_absolute_difference_in_changes_between_members_as_percent_of_their_mean_size": 8.1}}}, {"quantity": "the mean of the two charges' relaxation energies, in eV", "methods_and_checks": ["DFT, in supercells of 120 to 224 sites, with the screened hybrid HSE06, r²SCAN with 1/ε∞ of exact exchange (DD-r²SCAN), the middle-range hybrid HISS and plain r²SCAN. Each has its own band edges and its own curves, along the line between the two charges' minima. A small v is a vacancy. These missed their lab check: 20 in HSE06, mostly in GaN, were too large by 0.17 eV on average (53% of their mean), as an offset and not a factor, though changes within a host were good to 28%."], "members": [{"member": "(+1/0)", "note": "Its own record has further notes.", "HSE06": 0.12, "DD-r²SCAN": 0.12, "HISS": 0.13, "r²SCAN": 0.1}, {"member": "(0/-1)", "note": "Its own record has further notes.", "HSE06": 0.19, "DD-r²SCAN": 0.17, "HISS": 0.21, "r²SCAN": 0.14}], "agreement": {"margin": 0.03, "all methods": {"on_each_member's_sign": {"agree": 2, "disagree": 0}, "on_each_pair's_order": {"disagree": 0}}, "DD-r²SCAN against HSE06": {"on_each_member's_sign": {"agree": 2, "disagree": 0}, "on_each_pair's_order": {"disagree": 0}, "mean_difference": -0.01, "mean_absolute_difference_as_percent_of_the_mean_size": 6.5, "mean_absolute_difference_in_changes_between_members_as_percent_of_their_mean_size": 28.6}, "HISS against HSE06": {"on_each_member's_sign": {"agree": 2, "disagree": 0}, "on_each_pair's_order": {"disagree": 0}, "mean_difference": 0.015, "mean_absolute_difference_as_percent_of_the_mean_size": 9.7, "mean_absolute_difference_in_changes_between_members_as_percent_of_their_mean_size": 14.3}, "r²SCAN against HSE06": {"on_each_member's_sign": {"agree": 2, "disagree": 0}, "on_each_pair's_order": {"disagree": 0}, "mean_difference": -0.035, "mean_absolute_difference_as_percent_of_the_mean_size": 22.6, "mean_absolute_difference_in_changes_between_members_as_percent_of_their_mean_size": 42.9}}}, {"quantity": "the classical barrier to capturing an electron, in eV, where the level is in the gap and the curves give one under 2.5", "methods_and_checks": ["DFT, in supercells of 120 to 224 sites, with the screened hybrid HSE06, r²SCAN with 1/ε∞ of exact exchange (DD-r²SCAN), the middle-range hybrid HISS and plain r²SCAN. Each has its own band edges and its own curves, along the line between the two charges' minima. A small v is a vacancy. These missed their lab check: half of 16 in HSE06 were 0.12 to 2.3 eV where the measured activation energy is under 0.09, so a high one doesn't show that the real capture is slow."], "members": [{"member": "(+1/0)", "note": "Its own record has further notes. HSE06's is 1.0 to over 2.5, by where the extension begins. DD-r²SCAN's, HISS's and r²SCAN's rest on an extended curve. In HSE06 the range of the electron's barrier includes an extension from a point at which two orbitals seem to mix, which tends to be too high."}, {"member": "(0/-1)", "note": "Its own record has further notes.", "r²SCAN": 0.0}]}]}